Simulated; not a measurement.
{"formula": "ZnInGaO4", "space_group": "Cmcm", "property": "surface energy and band edges", "of": {"face": "(0 1 0)", "termination": "2 O, with ZnGa at 0.95 Å beneath it as cut"}, "method": {"name": "r²SCAN on a slab, with HSE06 for the band edges that are marked so", "program": "dft", "known_error": "In our tests on ten faces, ionisation energies were on average 0.4 eV off in HSE06 and 0.8 in r²SCAN, and up to 1.1 and 1.7 too low (MgO), and seven faces' affinities 0.3 and 0.4 eV off on average, and up to 0.9 and 1.2; the surface energy is untested."}, "notes": ["The band edges are the crystal's own, and leave out the face's states in the gap.", "The cut isn't flat, but goes round some atoms.", "The cut breaks 10.7 In–O (2.12 Å) bonds per nm², for the two new faces together.", "The slab is bare and stoichiometric. A learned potential (PET-OMat) chose its cut and starting positions, from which r²SCAN relaxed it, with its middle held. A reconstruction may have been missed.", "The remaining notes are on the crystal's structure and ground state.", "The gap of an oxide of Zn, Cd, In or tetravalent Sn in r²SCAN is often half the real one."], "caution": "The crystal's structure or ground state is in some doubt; see the notes after the results.", "values": {"surface_energy_J_per_m2": 1.3, "ionisation_energy_eV": 8.23, "electron_affinity_eV": 6.64, "ionisation_energy_hse06_eV": 9.24, "electron_affinity_hse06_eV": 6.5, "gap_at_face_eV": 0.83, "filled_surface_states_above_valence_top_eV": 0.76, "tensile_surface_stress_averaged_over_directions_N_per_m": 0.3, "outer_atoms_move_out_from_slab_middle_A": {"O": -0.03}}, "structure": {"cell": {"a": 5.797, "b": 8.96, "c": 6.419}, "sites": [["Zn", "4c", 0, 0.3383, 0.25], ["In", "4a", 0, 0, 0], ["Ga", "4c", 0, 0.6536, 0.25], ["O", "8f", 0, 0.2367, 0.5119], ["O", "8g", 0.2389, 0.5086, 0.25]], "relaxed_in": "r²SCAN", "starting_structure": "a calculated one from the Alexandria database", "slab": {"atoms": 70, "thickness_A": 22.4, "surface_cell": {"a": 5.8, "b": 6.42, "gamma": 90.0}}}, "ground_state": {"method": "r²SCAN", "program": "dft", "energy_above_hull_meV_per_atom": 62, "magnetic_order": "none"}, "notes_on_the_results": {"notes": ["Another cut of this face gives 1.3 J/m².", "The remaining notes are on the crystal's structure and ground state.", "Another structure of this formula, one from the Materials Project in space group R3m, lies 40 meV per atom below the crystal."]}, "run_times": {"this_property": ["The learned potential PET-OMat, first guess at the structure, which DFT may not use (14 atoms): 8 s on 4 vCPUs (Intel Xeon).", "The learned potential PET-OMat, screening and relaxations of candidate slabs, 3 runs (at most 128 atoms): from 98 s (1 face) to 6.2 min (12 faces) on 16 vCPUs, summing to 9.5 min.", "r²SCAN relaxation in a fixed cell, 8 runs (cell with vacuum): from 13 s (42 atoms, 9 k-points, 6 steps) to 50 s (70 atoms, 9 k-points, 7 steps) on 16 vCPUs (AMD EPYC), summing to 3.6 min.", "r²SCAN single point, 8 runs (cell with vacuum): from 13 s (56 atoms, 6 k-points) to 40 s (70 atoms, 16 k-points) on 16 vCPUs (AMD EPYC), summing to 3.3 min.", "r²SCAN single point, 8 runs: from 13 s (14 atoms, 80 k-points) to 49 s (42 atoms, 16 k-points, cell with vacuum) on 4 vCPUs (AMD EPYC), summing to 3.4 min.", "r²SCAN single point with band energies, 4 runs (bands at 22 k-points, cell with vacuum): from 55 s (70 atoms, 16 k-points) to 1.9 min (70 atoms, 25 k-points) on 16 vCPUs (AMD EPYC), summing to 5.6 min.", "r²SCAN single point with band energies, 2 runs (14 atoms, bands at 1 k-point): 9 s (48 k-points) and 10 s (64 k-points) on 4 vCPUs (AMD EPYC).", "HSE06 single point (14 atoms, 64 k-points): 14 s on 16 vCPUs (AMD EPYC).", "HSE06 single point, 4 runs (cell with vacuum): from 4.1 min (42 atoms, 9 k-points) to 16 min (56 atoms, 6 k-points) on 16 vCPUs (AMD EPYC), summing to 31 min.", "Together these used 15 vCPU-hours.", "These runs were for 4 cuts of its faces together."]}}